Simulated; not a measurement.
{"formula": "CoNi7", "space_group": "Fm-3m", "property": "magnetic moments under pressure", "method": {"name": "r²SCAN, from cells of slightly less and more volume with the shape and atoms relaxed, at 0 K", "program": "dft", "known_error": "In our tests of r²SCAN on three strongly magnetic metals, the net moment's fall with pressure was within 12% of the measured one in two of them, but three times too small in YFe₂, and in 29 crystals whose d ln m/d ln V was 1 or more, another meta-GGA found no magnetic order in half, and typically differed by a factor of two in the rest."}, "notes": ["The remaining notes are on the crystal's structure and ground state.", "r²SCAN puts the magnetic metals Cr, Fe and Co too low in energy beside many of their compounds, so one that has been made can seem unstable, most of all where that element is among its competing phases.", "r²SCAN can give a metal moments that are too large, or that the real one lacks, and can choose the wrong order."], "caution": "Some of these results are doubtful; see the notes after them.", "structure": {"cell": {"a": 6.967}, "sites": [["Co", "4a", 0, 0, 0], ["Ni", "4b", 0.5, 0.5, 0.5], ["Ni", "24d", 0, 0.25, 0.25]], "relaxed_in": "r²SCAN", "starting_structure": "a calculated one from the Alexandria database"}, "values": {"log_moment_slope_with_log_volume": 0.48, "hydrostatic_bulk_modulus_GPa": 217}, "ground_state": {"method": "r²SCAN", "program": "dft", "energy_above_hull_meV_per_atom": 11, "magnetic_order": "ferromagnetic"}, "notes_on_the_results": {"notes": ["With 2% less and more volume (steps of 0.02 in ln V), and the shape and atoms relaxed, in the same magnetic order, the pressure changes by +4.57 and −4.13 GPa, which is a bulk modulus of 217 GPa.", "The integral of the spin density's size, which is 1.06 μB per atom, changes by −0.94% when squeezed and by +0.99% when stretched, so d ln m/d ln V is 0.48. The net moment changes by −0.037 and +0.041 μB per formula unit.", "Its elastic constants didn't settle whether the structure is mechanically stable, and these results are for it with its symmetry kept."]}, "run_times": {"this_property": ["r²SCAN relaxation in a fixed cell, 3 runs (8 atoms, 1,024 k-points, spin-polarised, 1 step): 8 to 11 s each on 16 vCPUs (AMD EPYC), summing to 29 s."]}}